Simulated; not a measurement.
{"formula": "LaYCo6", "space_group": "R3m", "property": "orbital make-up of the electronic states", "method": {"name": "r²SCAN, with Löwdin's projections of the states", "program": "our DFT code", "known_error": "In our tests on 61 crystals, our DFT code and VASP agreed within 0.05 eV on a centre and 1 point on a share nine times in ten, but another choice of orbitals often changes a share by 10 to 60% of itself, and typically moves a centre by 0.1 eV, or by 0.3 for an early metal's d and 0.7 for a metal's p."}, "notes": ["Our DFT code projects the states on free atoms' orbitals, made orthogonal by Löwdin's method, and our own script averages over energy, so counts and shares are approximate.", "A shell's centre is the mean energy of the middle 80% of its filled states, over all its element's atoms, and its marks are the means around their 10% and 90% points. Its count includes its share of the bonds, so a formally empty shell has one too.", "Energies are from the Fermi level, and states are counted down to −12 eV, or −17 for La 5d and Y 4d. A shell may have gaps between its marks, so its centre is a mean and needn't be a level. Weight in a distant band can pull a mark far out, and the centre too.", "Densities of states are of both spins, and are converged to about 5%, except beside narrow peaks and in dips. Those at the Fermi level are averaged over about 0.1 eV, so beside a steep edge they take in its tail.", "The rest of the states lies in shells that aren't named, such as most elements' outer s, or in no orbital, as between the atoms. Most metals' empty p shells aren't projected on, so their neighbours' counts and shares take in part of that weight.", "The d shells of La and Y are wide enough to take in part of the neighbours' states, so their weight in the filled states and at the Fermi level can be too high.", "The f shell of La is empty in the free atom, so its count is mixed in from other states, and its weight in the filled states and at the Fermi level depends much on the projection.", "The remaining notes are on the crystal's structure and ground state.", "r²SCAN puts the magnetic metals Cr, Fe and Co too low in energy beside many of their compounds, so one that has been made can seem unstable, most of all where that element is among its competing phases.", "r²SCAN can give a metal moments that are too large, or that the real one lacks, and can choose the wrong order."], "values": {"filled_shells": {"La 5d": {"electrons_per_atom": 2.7, "centre_eV": -2.47, "lower_mark_eV": -4.8, "upper_mark_eV": -0.7}, "La 4f": {"electrons_per_atom": 0.3, "centre_eV": -1.63, "lower_mark_eV": -3.4, "upper_mark_eV": -0.4}, "Y 4d": {"electrons_per_atom": 2.3, "centre_eV": -2.64, "lower_mark_eV": -5.1, "upper_mark_eV": -0.6}, "Co 3d": {"electrons_per_atom": 7.8, "centre_eV": -2.47, "lower_mark_eV": -4.2, "upper_mark_eV": -0.8}}, "states_at_the_fermi_level_per_eV_per_atom": 0.82, "mean_states_per_eV_per_atom_in_ranges_from_the_fermi_level": {"−1.5 to 0 eV": 1.07, "−0.3 to 0 eV": 0.73, "0 to 0.3 eV": 0.87, "0 to 1.5 eV": 1.04}, "shares_at_the_fermi_level_percent": {"Co 3d": 74, "La 5d": 7, "Y 4d": 6, "La 4f": 1, "the rest": 13}, "states_at_the_fermi_level_per_eV_per_atom_of_its_element": {"La 5d": 0.44, "La 4f": 0.077, "Y 4d": 0.37, "Co 3d": 0.8}}, "structure": {"cell": {"a": 5.087, "c": 49.01}, "sites": [["La", "3a", 0, 0, 0], ["La", "3a", 0, 0, 0.1427], ["La", "3a", 0, 0, 0.5], ["Y", "3a", 0, 0, 0.0709], ["Y", "3a", 0, 0, 0.5721], ["Y", "3a", 0, 0, 0.6423], ["Co", "3a", 0, 0, 0.2353], ["Co", "3a", 0, 0, 0.3212], ["Co", "3a", 0, 0, 0.4074], ["Co", "3a", 0, 0, 0.7339], ["Co", "3a", 0, 0, 0.8213], ["Co", "3a", 0, 0, 0.9089], ["Co", "9b", 0.1565, 0.8435, 0.8667], ["Co", "9b", 0.1575, 0.8425, 0.3651], ["Co", "9b", 0.1767, 0.8233, 0.4426], ["Co", "9b", 0.1762, 0.8238, 0.9442]], "relaxed_in": "r²SCAN", "starting_structure": "a guess, made by putting other elements into another crystal's structure, and relaxing or resizing it with learned potentials"}, "ground_state": {"method": "r²SCAN", "program": "our DFT code", "energy_above_hull_meV_per_atom": 82, "magnetic_order": "ferromagnetic"}, "notes_on_the_results": {"notes": ["Within 1.5 eV of the Fermi level the density of states, per eV and atom and averaged over about 0.1 eV, is highest (1.72) at the lower end of that range. Within 1.5 eV of the Fermi level it is lowest (0.68) at −0.15 eV."]}, "run_times": {"this_property": ["Our DFT code, r²SCAN single point with density of states (24 atoms, 8×8×8 k-mesh, 15×15×15 k-mesh for the density of states, spin-polarised): 33 min on 16 vCPUs (Intel Xeon)."]}}